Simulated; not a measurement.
{"formula": "C7H8CuIN2O", "space_group": "P-1", "property": "surface energy and band edges", "of": {"face": "(0 1 -1)", "termination": "H (out of OH2), with OH (out of OH2) at 0.81 Å and CH at 0.97 Å beneath it as cut"}, "method": {"name": "r²SCAN+rVV10 on a slab, with HSE06 for the band edges that are marked so", "program": "dft", "known_error": "In our tests on ten faces, ionisation energies were on average 0.4 eV off in HSE06 and 0.8 in r²SCAN, and up to 1.1 and 1.7 too low (MgO), and seven faces' affinities 0.3 and 0.4 eV off on average, and up to 0.9 and 1.2; the surface energy is untested."}, "notes": ["Layers, chains or molecules can stay where the learned potential left them, with forces under the limit, so the outer atoms' moves are unsure.", "The cut isn't flat, but goes round some atoms.", "The cut breaks no bond between nearest neighbours.", "The slab is bare and stoichiometric. A learned potential (PET-OMat) chose its cut and starting positions, from which r²SCAN+rVV10 relaxed it, with its middle held. A reconstruction may have been missed.", "The values leave out spin–orbit coupling.", "The remaining notes are on the crystal's structure and ground state.", "r²SCAN binds monovalent Cu in halides too weakly against divalent Cu and the metal, by 0.3 to 0.5 eV for each Cu atom in our tests against measurement. So it makes the real CuCl, CuBr and CuI unstable, and halides with less Cu too stable.", "r²SCAN+rVV10 puts Cu's and Ag's filled d levels too high, so such a compound's gap is typically 0.6 to 1.1 eV too narrow, and can close."], "values": {"surface_energy_J_per_m2": 0.13, "ionisation_energy_eV": 4.67, "electron_affinity_eV": 2.96, "ionisation_energy_hse06_eV": 5.46, "electron_affinity_hse06_eV": 2.66, "gap_at_face_eV": 1.71, "tensile_surface_stress_averaged_over_directions_N_per_m": 0.1, "outer_atoms_move_out_from_slab_middle_A": {"H": 0.12}}, "structure": {"cell": {"a": 7.392, "b": 7.89, "c": 8.77, "alpha": 111.71, "beta": 99.87, "gamma": 107.61}, "sites": [["N", "2i", 0.1653, 0.133, 0.4091], ["N", "2i", 0.2528, 0.6338, 0.706], ["H", "2i", 0.0388, 0.7447, 0.1802], ["H", "2i", 0.104, 0.6895, 0.52], ["H", "2i", 0.205, 0.2725, 0.9099], ["H", "2i", 0.1276, 0.2538, 0.6997], ["H", "2i", 0.1907, 0.0747, 0.0474], ["H", "2i", 0.3607, 0.881, 0.1373], ["H", "2i", 0.3907, 0.1286, 0.5404], ["H", "2i", 0.396, 0.6018, 0.9113], ["Cu", "2i", 0.3073, 0.4264, 0.5296], ["C", "2i", 0.0034, 0.9829, 0.7138], ["C", "2i", 0.0784, 0.2034, 0.7922], ["C", "2i", 0.1209, 0.8868, 0.7748], ["C", "2i", 0.1529, 0.7315, 0.6574], ["C", "2i", 0.2031, 0.9479, 0.9514], ["C", "2i", 0.2991, 0.842, 0.0017], ["C", "2i", 0.3191, 0.6858, 0.8763], ["O", "2i", 0.2599, 0.0246, 0.4586], ["I", "2i", 0.3392, 0.5466, 0.2857]], "relaxed_in": "r²SCAN+rVV10", "starting_structure": "a measured one from the Crystallography Open Database", "slab": {"atoms": 120, "thickness_A": 20.4, "surface_cell": {"a": 7.39, "b": 9.23, "gamma": 112.3}}}, "ground_state": {"method": "r²SCAN+rVV10", "program": "dft", "energy_above_hull_meV_per_atom": 277, "magnetic_order": "none"}, "run_times": {"this_property": ["The learned potential PET-OMat, first guess at the structure, which DFT may not use (40 atoms): 17 s on 4 vCPUs (AMD EPYC).", "The learned potential PET-OMat, screening and relaxations of candidate slabs, 4 runs: from 2.2 min (at most 128 atoms, 1 face) to 17 min (at most 128 atoms, 13 faces) on 16 vCPUs, summing to 32 min.", "r²SCAN+rVV10 relaxation in a fixed cell, 6 runs (cell with vacuum): from 38 s (80 atoms, 6 k-points, 9 steps) to 87 s (120 atoms, 9 k-points, 12 steps) on 16 vCPUs (AMD EPYC), summing to 6.0 min.", "r²SCAN+rVV10 single point, 12 runs: from 6 s (40 atoms, 36 k-points) to 39 s (120 atoms, 9 k-points, cell with vacuum) on 16 vCPUs (AMD EPYC), summing to 3.9 min.", "r²SCAN+rVV10 single point with band energies, 5 runs: from 9 s (40 atoms, 18 k-points, bands at 1 k-point) to 68 s (120 atoms, 9 k-points, bands at 20 k-points, cell with vacuum) on 16 vCPUs (AMD EPYC), summing to 3.5 min.", "HSE06 single point with band energies (40 atoms, 3×3×3 k-mesh, bands at 2 k-points): 26 s on 32 vCPUs (AMD EPYC).", "HSE06 single point, 3 runs (80 atoms, 4 k-points, cell with vacuum): 65 to 77 s each on 16 vCPUs (AMD EPYC), summing to 3.5 min.", "Together these used 13 vCPU-hours.", "These runs were for 3 cuts of its faces together."]}}